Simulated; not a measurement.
{"formula": "La2RhAgGa", "space_group": "P2_1/m", "property": "relaxed structure and formation energy", "method": {"name": "r²SCAN", "program": "dft", "known_error": "On alloys and other crystals with few anions or none in our tests, it missed measured formation enthalpies by 0.05 eV per atom and volumes by 1.5% on average. Its competing phases and elements may have used any of our builds. Put on one zero, their energies agreed within 0.13 meV per atom in nine of ten, but about one magnetic run in fifty ended in another state."}, "notes": ["A learned potential took the relaxation's first steps, and DFT finished it. No distortion of lower symmetry was looked for, except any that an order of spins or orbitals brings, so the crystal may be unstable against one.", "The hull is built from a list of measured and predicted phases of these elements, in the same method. Most of those were relaxed by a learned potential and then loosely by DFT, which in a few left the potential's cell as it was.", "In our tests the cohesive energies of 22 transition metals missed by 0.4 eV per atom on average, and a compound carries its elements' errors in proportion.", "The states at the Fermi level are averaged over about 0.1 eV.", "A label such as La1 counts that element's sites, in the structure's order.", "The formation energy is relative to double hcp La, fcc Rh, fcc Ag and α-Ga.", "Our list of phases has no other structure of this formula, so none was compared."], "values": {"formation_energy_eV_per_atom": -0.589, "energy_above_hull_meV_per_atom": 76, "cohesive_energy_eV_per_atom": 4.39, "band_gap_eV": 0.0, "states_at_fermi_level_per_eV_per_atom": 0.76, "unenhanced_sommerfeld_coefficient_mJ_per_K2_per_mol_of_atoms": 1.8, "density_g_per_cm3": 7.53, "volume_Å3_per_atom": 24.62, "magnetic_order": "none", "dimensions_of_bonding": 3, "is_polar": false, "nearest_neighbours_Å": {"Rh–Ga": 2.48, "Ag–Ga": 2.68, "La–Rh": 2.88}, "neighbours": {"La1": "3 Rh (2 at 2.98 and 1 at 3.40 Å), 3 Ga (1 at 3.23 and 2 at 3.31 Å), 4 Ag (2 at 3.24, 1 at 3.59 and 1 at 3.86 Å) and 3 La (1 at 3.62 and 2 at 3.91 Å)", "La2": "3 Rh (1 at 2.88 and 2 at 2.92 Å), 3 Ag (2 at 3.38 and 1 at 3.42 Å), 3 Ga (1 at 3.38 and 2 at 3.57 Å) and 5 La (1 at 3.62, 2 at 3.89 and 2 at 3.91 Å)", "Rh": "1 Ga at 2.48 Å, 6 La (5 at 2.88 to 2.98 and 1 at 3.40 Å) and 2 Rh at 3.00 Å", "Ag": "3 Ga (2 at 2.68 and 1 at 2.94 Å) and 6 La at 3.24 to 3.59 Å", "Ga": "1 Rh at 2.48 Å, 3 Ag (2 at 2.68 and 1 at 2.94 Å), 6 La at 3.23 to 3.57 Å and 2 Ga at 3.44 Å"}, "lowest_mixture_of_other_formulas": [{"formula": "La3Rh2Ga2", "space_group": "Pbcm", "share_of_atoms": 0.7, "formation_energy_eV_per_atom": -0.822, "structure_is_from": "the Materials Project"}, {"formula": "LaAg2", "space_group": "Imma", "share_of_atoms": 0.3, "formation_energy_eV_per_atom": -0.3, "structure_is_from": "the Materials Project"}], "energy_above_that_mixture_meV_per_atom": 76}, "structure": {"cell": {"a": 7.45, "b": 4.506, "c": 7.783, "beta": 109.59}, "sites": [["La", "2e", 0.1393, 0.25, 0.3535], ["La", "2e", 0.275, 0.25, 0.9484], ["Rh", "2e", 0.8748, 0.25, 0.9021], ["Ag", "2e", 0.6546, 0.25, 0.3461], ["Ga", "2e", 0.5466, 0.25, 0.677]], "relaxed_in": "r²SCAN", "before_relaxation": {"source": "a calculated one from the Alexandria database", "space_group": "P2_1/m", "cell": {"a": 7.506, "b": 4.507, "c": 7.791, "beta": 109.49}, "sites": [["La", "2e", 0.1352, 0.25, 0.3532], ["La", "2e", 0.2785, 0.25, 0.9519], ["Rh", "2e", 0.8757, 0.25, 0.9014], ["Ag", "2e", 0.6602, 0.25, 0.3434], ["Ga", "2e", 0.5465, 0.25, 0.6738]]}}, "notes_on_the_results": {"notes": ["No lower state came from starting with parallel or opposed spins."]}, "run_times": {"relaxation_and_ground_state": ["The learned potential PET-MAD, first guess at the structure, which DFT may not use (10 atoms): 15 s on 4 vCPUs (AMD EPYC).", "r²SCAN single point, 2 runs (10 atoms): 15 s (140 k-points, light settings) and 20 s (36 k-points, spin-polarised) on 4 vCPUs (AMD EPYC).", "r²SCAN single point, 9 runs: from 10 s (10 atoms, 140 k-points, spin-polarised, light settings) to 21 s (20 atoms, 70 k-points, spin-polarised, light settings) on 16 vCPUs (AMD EPYC), summing to 2.2 min.", "r²SCAN relaxation (10 atoms, 144 k-points, 8 steps): 20 s on 16 vCPUs (AMD EPYC).", "r²SCAN single point with band energies (10 atoms, 200 k-points, bands at 265 k-points): 20 s on 16 vCPUs (AMD EPYC).", "Together these used 49 vCPU-minutes."]}}